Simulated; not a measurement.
{"formula": "HfFeZn2", "space_group": "Cmcm", "property": "relaxed structure and formation energy", "method": {"name": "r²SCAN", "program": "dft", "known_error": "On magnetic metals in our tests, it missed measured formation enthalpies by 0.08 eV per atom and volumes by 2% on average. Its competing phases and elements may have used any of our builds. Put on one zero, their energies agreed within 0.13 meV per atom in nine of ten, but about one magnetic run in fifty ended in another state."}, "notes": ["DFT took every step of the relaxation. No distortion of lower symmetry was looked for, except any that an order of spins or orbitals brings, so the crystal may be unstable against one.", "The values with spin–orbit coupling rest on a further run, with no atom moved and the spins started along c. All the others leave it out.", "The hull is built from a list of measured and predicted phases of these elements, in the same method. Most of those were relaxed by a learned potential and then loosely by DFT, which in a few left the potential's cell as it was.", "In our tests the cohesive energies of 22 transition metals missed by 0.4 eV per atom on average, and a compound carries its elements' errors in proportion.", "The states at the Fermi level are averaged over about 0.1 eV.", "The formation energy is relative to hcp Hf, ferromagnetic bcc Fe and hcp Zn.", "Our list of phases has no other structure of this formula, so none was compared.", "r²SCAN puts the magnetic metals Cr, Fe and Co too low in energy beside many of their compounds, so one that has been made can seem unstable, most of all where that element is among its competing phases. In our tests, the formation energies of CoSb, Co₂P, Zr₂Co, HfCo₂, FeGe, FeSi and Cr₃Si lay about 0.1 to 0.2 eV per atom above measured ones, but those of Pt's alloys with Cr or Fe (CrPt₃, FePt, FePt₃ and Fe₃Pt) lay about as far below.", "r²SCAN can give a metal moments that are too large, or that the real one lacks, and can choose the wrong order."], "caution": "Some of these results are doubtful; see the notes after them.", "structure": {"cell": {"a": 4.191, "b": 9.401, "c": 6.236}, "sites": [["Hf", "4c", 0, 0.0837, 0.25], ["Fe", "4c", 0, 0.793, 0.25], ["Zn", "8f", 0, 0.3727, 0.0549]], "relaxed_in": "r²SCAN", "before_relaxation": {"source": "a guess, made by putting other elements into a known structure and scaling its cell", "space_group": "Cmcm", "cell": {"a": 3.693, "b": 8.733, "c": 7.635}, "sites": [["Hf", "4c", 0, 0.0585, 0.25], ["Fe", "4c", 0, 0.7887, 0.25], ["Zn", "8f", 0, 0.3451, 0.041]]}}, "values": {"formation_energy_eV_per_atom": -0.053, "energy_above_hull_meV_per_atom": 177, "cohesive_energy_eV_per_atom": 3.55, "band_gap_eV": 0.0, "states_at_fermi_level_per_eV_per_atom": 0.6, "unenhanced_sommerfeld_coefficient_mJ_per_K2_per_mol_of_atoms": 1.41, "density_g_per_cm3": 9.87, "volume_Å3_per_atom": 15.36, "magnetic_order": "ferromagnetic", "kind_of_order_is_decided_in_this_method": false, "net_moment_μB_per_formula_unit": 1.97, "formation_energy_with_spin_orbit_eV_per_atom": -0.053, "band_gap_with_spin_orbit_eV": 0.0, "states_at_fermi_level_with_spin_orbit_per_eV_per_atom": 0.61, "dimensions_of_bonding": 3, "is_polar": false, "nearest_neighbours_Å": {"Zn–Zn": 2.43, "Fe–Zn": 2.46, "Hf–Fe": 2.73}, "neighbours": {"Hf": "5 Fe (1 at 2.73, 2 at 2.87 and 2 at 3.33 Å), 10 Zn (4 at 2.86, 2 at 2.98 and 4 at 3.13 Å) and 2 Hf at 3.49 Å", "Fe": "6 Zn (2 at 2.46 and 4 at 2.54 Å) and 5 Hf (1 at 2.73, 2 at 2.87 and 2 at 3.33 Å)", "Zn": "2 Zn at 2.43 and 2.49 Å, 3 Fe (1 at 2.46 and 2 at 2.54 Å) and 5 Hf (2 at 2.86, 1 at 2.98 and 2 at 3.13 Å)"}, "shortest_distances_of_other_pairs_Å": {"Fe–Fe": 3.84}, "lowest_mixture_of_other_formulas": [{"formula": "Hf6Zn23", "space_group": "Fm-3m", "share_of_atoms": 0.63, "formation_energy_eV_per_atom": -0.219, "structure_is_from": "Alexandria"}, {"formula": "HfFe2", "space_group": "Fd-3m", "share_of_atoms": 0.348, "formation_energy_eV_per_atom": -0.256, "structure_is_from": "the Materials Project"}, {"formula": "HfFe5", "space_group": "F-43m", "share_of_atoms": 0.022, "formation_energy_eV_per_atom": -0.133, "structure_is_by_analogy": true}], "energy_above_that_mixture_meV_per_atom": 177}, "notes_on_the_results": {"notes": ["Another state ties with parallel spins, which are shown by convention.", "The crystal's relaxation moved far from the starting structure.", "Started from a learned potential's guess instead, DFT relaxes the crystal into another form, which isn't clearly lower.", "The magnetic order is undecided, since the lowest states are too close to rank with confidence."]}, "run_times": {"relaxation_and_ground_state": ["The learned potential PET-OMat, first guess at the structure, which DFT may not use (8 atoms): 10 s on 4 vCPUs (AMD EPYC).", "r²SCAN single point, 18 runs (8 atoms): from 9 s (80 k-points, spin-polarised) to 41 s (480 k-points, spin-polarised, light settings) on 4 vCPUs (AMD EPYC), summing to 7.6 min.", "r²SCAN single point, 32 runs (spin-polarised): from 7 s (16 atoms, 144 k-points, light settings) to 1.7 min (32 atoms, 240 k-points) on 16 vCPUs (AMD EPYC), summing to 12 min.", "r²SCAN relaxation, 10 runs (spin-polarised): from 14 s (8 atoms, 288 k-points, 6 steps) to 67 s (32 atoms, 72 k-points, 6 steps) on 16 vCPUs (AMD EPYC), summing to 5.5 min.", "r²SCAN relaxation, 2 runs (8 atoms, spin-polarised): 17 s (120 k-points, 2 steps) and 42 s (108 k-points, 12 steps) on 4 vCPUs (AMD EPYC).", "r²SCAN single point (16 atoms, 144 k-points, spin-polarised, light settings): 29 s on 16 vCPUs (AMD EPYC).", "r²SCAN single point with band energies (8 atoms, 960 k-points, bands at 330 k-points, spin-polarised): 30 s on 16 vCPUs (AMD EPYC).", "r²SCAN single point with density of states (8 atoms, 162 k-points, 1,296-point k-mesh for the density of states, spin-polarised): 21 s on 16 vCPUs (AMD EPYC).", "r²SCAN+SOC single point with density of states (8 atoms, 162 k-points, 1,296-point k-mesh for the density of states): 39 s on 16 vCPUs (AMD EPYC).", "Together these used 5.7 vCPU-hours."]}}